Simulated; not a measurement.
{"material": "amorphous SiO₂/largely crystalline HfO₂ with an oxide layer of 75% Ge and 25% Y", "family": "dipole layers between amorphous silica and largely crystalline hafnia", "design": {"dopant": "Ge", "codopant": "Y", "share": 25}, "added_cations_1e14_per_cm2": {"Ge": 5.44, "Y": 1.81}, "method": "Learned potentials made this structure. NEP89 quenched the two films, and PET-MAD relaxed them, and then, with every mass set to 25 u, melted the middle of the stack at 5000 K, held it at 3200 K for 4.5 ps, cooled it to 1400 K in 9 ps and then to 100 K, and relaxed it. r²SCAN at 500 eV (PAW, Γ point, dipole correction) then relaxed it for up to 12 steps, towards 0.12 eV/Å. Atoms tagged 0 stayed where the potentials put them, and those tagged 2 moved as one body. The undoped stacks' and crystalline oxides' values were calculated beforehand in the DFT code, with the same PAW files. A threshold shift is the vacuum step of a blank, which is the same stack with a layer of HfO₂, less this stack's.", "check_against_measurements": "This method missed its check: for six elements, differences between mean shifts were 0.32 V off, where 0.25 was allowed and predicting no change gives 0.44. That supports a large change's direction, and not its size. The other quantities are unchecked. No measured shift was compared for Ge. Measured with Y alone, in other stacks: −0.14 V for 0.1 nm of its oxide, and −0.22 V for 0.7 nm (Zheng et al., IEEE Transactions on Electron Devices, 2022).", "limits": "There is no silicon channel, gate metal or fixed charge, and the layer was put at the interface by hand. The potentials have no explicit long-range electrostatics. PET-MAD's energies favour large dipoles more than r²SCAN's do, so it probably exaggerates differences between layers. The slab's free faces can set its gap. The melt's height is fixed by an assumed volume for each oxide, which the added thickness mostly repeats.", "note": "This is one small glass. Its step scatters from glass to glass by 0.6 to 1.2 V, depending on the layer, so only the mean of many is a prediction. A state's shares are as the DFT code divides it among the atoms, and another division would give other shares.", "zero_of_the_shifts": "The blank only adds HfO₂ to HfO₂, which should shift nothing, yet its vacuum step lies 0.26 ± 0.05 V from that of the stack with no layer, for an unknown cause. So the zero of these shifts is unsure by about that much, and those from the blank were mostly more negative than the measured ones. This layer's mean shift is negative from the blank and positive from the stack with no layer, so the calculation doesn't show which way it moves a threshold.", "threshold_shift_of_all_cells_V": {"mean": -0.084, "standard_error": 0.071, "cells": 126, "mean_from_the_stack_with_no_layer": 0.177}, "r2SCAN": {"vacuum_step_hafnia_less_silica_eV": -2.367, "slab_gap_eV": 3.985, "highest_filled_state_shares": {"O": 0.96, "Si": 0.03, "Hf": 0.0, "Ge": 0.0, "Y": 0.01}, "lowest_empty_state_shares": {"O": 0.41, "Si": 0.0, "Hf": 0.56, "Ge": 0.03, "Y": 0.0}, "threshold_shift_V": 0.664, "largest_force_left_eV_per_angstrom": 0.08, "dopants": {"Ge": {"effective_coordination_number": 4.22, "oxygen_bond_angstrom": 1.773, "share_of_its_oxygens_on_Si": 0.29, "share_of_its_oxygens_on_Hf": 0.67}, "Y": {"effective_coordination_number": 4.17, "oxygen_bond_angstrom": 2.193, "share_of_its_oxygens_on_Si": 0.9, "share_of_its_oxygens_on_Hf": 0.4}}, "Si_O_Si_bridges": 39, "oxygens_on_one_Si": 18, "O_O_bonds": 0}, "structure_from_the_learned_potentials": {"cell_angstrom": [10.5, 10.5, 29.0], "elements": "O O O O O Si Si Si Si O Si Si O O O O O O O O Si Si O O Si Si O O O O Si O O Si Si O O Si O O Si Si Si Si O Si O O O O O O Si Si O O O Si O O O O O Si O O O O O Si O O Hf O Hf Hf Hf Hf O O O O O O O O O O O Hf O O O O O O O O O O O O O O Hf Hf Hf O O O O O Hf Hf Hf O O O O O Hf Hf Hf Hf Hf Hf O Hf O Hf Hf O O O O O Hf Hf O O Hf O O O O Ge O Ge Y O O O Ge O O O O Ge O O O O Y Ge Ge O O", "tags": "01101001111001001110010101100011110000111111101110000111000000000011100122111121112121122122212112121221121221212121121212212222112211112122211211111111111111111111111", "positions_angstrom": [[1.5, 6.109, 8.527], [0.361, 1.244, 11.835], [9.764, 1.52, 14.254], [9.453, 1.032, 5.2], [9.675, 9.726, 12.967], [4.208, 8.184, 6.205], [9.647, 2.476, 5.995], [10.469, 6.154, 14.939], [9.589, 0.864, 12.759], [3.697, 9.45, 10.411], [7.173, 3.924, 9.447], [3.072, 6.487, 8.393], [7.533, 4.379, 7.896], [3.924, 5.681, 15.245], [8.498, 3.562, 5.581], [2.8, 2.696, 7.519], [1.923, 1.43, 9.67], [0.08, 3.231, 10.187], [5.144, 7.876, 11.744], [9.347, 2.106, 7.558], [7.524, 4.675, 6.31], [5.42, 6.27, 15.623], [7.769, 8.031, 7.638], [3.933, 4.262, 12.249], [6.704, 9.218, 7.668], [0.098, 6.812, 8.84], [10.463, 5.416, 11.766], [3.265, 4.152, 5.435], [8.193, 6.123, 5.925], [9.105, 8.671, 5.398], [0.404, 1.656, 10.238], [6.121, 2.826, 12.082], [9.681, 0.735, 9.609], [6.868, 1.7, 11.19], [9.963, 10.041, 5.711], [0.976, 9.902, 5.192], [5.645, 8.907, 6.483], [2.952, 1.328, 8.384], [5.865, 0.448, 10.966], [7.209, 2.427, 15.636], [9.805, 4.623, 10.542], [3.678, 7.934, 11.05], [0.22, 1.697, 15.559], [5.448, 4.274, 11.703], [9.694, 5.548, 9.227], [2.338, 2.895, 5.962], [4.428, 8.91, 18.938], [3.617, 6.792, 9.893], [8.212, 4.303, 10.65], [3.351, 7.867, 7.558], [0.69, 3.065, 5.83], [9.98, 10.101, 7.333], [4.397, 5.188, 6.073], [4.983, 10.222, 9.812], [5.925, 9.141, 9.077], [6.269, 5.414, 12.563], [5.934, 4.643, 5.87], [2.359, 10.478, 5.807], [3.961, 5.355, 7.641], [3.424, 9.337, 5.385], [2.252, 0.192, 7.439], [2.692, 1.472, 5.212], [4.458, 0.77, 8.647], [8.807, 7.499, 6.532], [10.143, 7.243, 7.395], [4.354, 6.725, 5.458], [0.138, 7.948, 9.948], [7.153, 2.279, 9.673], [5.743, 4.463, 10.079], [9.003, 0.622, 8.115], [7.481, 0.161, 7.685], [2.504, 7.761, 12.11], [3.974, 4.93, 23.379], [5.124, 3.179, 23.804], [8.234, 8.494, 19.702], [2.999, 0.502, 15.943], [0.179, 6.672, 18.372], [0.134, 10.109, 18.307], [10.374, 3.189, 23.808], [1.815, 10.193, 20.074], [4.167, 6.515, 19.78], [3.131, 0.903, 17.804], [2.682, 3.186, 23.755], [6.854, 8.594, 18.074], [5.445, 4.93, 21.99], [1.048, 4.589, 18.246], [6.438, 1.445, 18.307], [5.444, 8.432, 21.988], [10.371, 10.188, 23.803], [7.049, 10.211, 16.928], [7.929, 10.186, 23.754], [7.971, 8.436, 21.796], [5.445, 1.433, 21.985], [9.093, 5.27, 17.779], [2.679, 10.183, 23.751], [9.489, 8.381, 18.115], [1.679, 3.272, 20.231], [2.723, 1.438, 21.796], [1.405, 8.526, 18.188], [2.722, 8.437, 21.791], [9.482, 10.2, 20.009], [5.121, 10.182, 23.801], [5.119, 6.68, 23.803], [4.793, 3.132, 16.956], [2.527, 7.072, 16.047], [1.31, 10.188, 22.278], [2.599, 1.581, 19.626], [7.972, 4.934, 21.798], [10.37, 6.685, 23.804], [7.691, 7.924, 12.716], [7.927, 6.689, 23.754], [4.121, 2.08, 14.622], [6.563, 3.182, 22.278], [7.996, 1.242, 19.69], [1.313, 3.189, 22.28], [6.918, 10.125, 20.22], [6.742, 6.787, 19.884], [7.974, 1.438, 21.797], [8.689, 0.485, 17.785], [7.931, 3.186, 23.755], [2.765, 5.0, 19.567], [3.972, 8.431, 23.376], [9.222, 8.435, 23.382], [8.05, 4.967, 19.586], [6.559, 6.682, 22.279], [9.225, 4.935, 23.382], [2.678, 6.687, 23.747], [3.977, 1.432, 23.379], [1.473, 6.607, 20.14], [8.079, 4.201, 16.268], [6.56, 10.184, 22.278], [0.194, 8.437, 21.992], [9.279, 6.613, 19.926], [6.746, 3.15, 20.165], [6.803, 4.368, 18.05], [0.431, 6.891, 16.327], [9.226, 1.438, 23.383], [2.74, 8.286, 19.667], [0.195, 1.441, 21.992], [2.723, 4.932, 21.794], [1.308, 6.686, 22.275], [9.405, 4.987, 15.004], [2.552, 6.366, 17.869], [0.193, 4.936, 21.99], [9.918, 7.437, 14.073], [6.151, 7.108, 12.878], [1.703, 2.216, 15.136], [0.047, 3.173, 18.308], [2.943, 3.975, 14.072], [9.953, 2.786, 16.606], [0.675, 0.3, 16.308], [7.967, 9.42, 15.339], [5.496, 2.132, 15.701], [1.494, 5.794, 14.474], [6.627, 5.247, 15.502], [5.686, 7.467, 14.545], [5.119, 6.88, 17.096], [5.431, 7.467, 18.756], [5.294, 0.363, 16.065], [4.066, 3.262, 19.413], [8.18, 1.251, 12.067], [2.884, 9.009, 15.722], [0.445, 7.51, 11.952], [5.653, 3.05, 18.556], [8.64, 8.685, 13.952], [0.768, 1.613, 18.645], [9.172, 3.143, 19.402]]}, "structure_after_r2SCAN": {"cell_angstrom": [10.5, 10.5, 29.0], "elements": "O O O O O Si Si Si Si O Si Si O O O O O O O O Si Si O O Si Si O O O O Si O O Si Si O O Si O O Si Si Si Si O Si O O O O O O Si Si O O O Si O O O O O Si O O O O O Si O O Hf O Hf Hf Hf Hf O O O O O O O O O O O Hf O O O O O O O O O O O O O O Hf Hf Hf O O O O O Hf Hf Hf O O O O O Hf Hf Hf Hf Hf Hf O Hf O Hf Hf O O O O O Hf Hf O O Hf O O O O Ge O Ge Y O O O Ge O O O O Ge O O O O Y Ge Ge O O", "tags": "01101001111001001110010101100011110000111111101110000111000000000011100122111121112121122122212112121221121221212121121212212222112211112122211211111111111111111111111", "positions_angstrom": [[1.5, 6.109, 8.527], [0.368, 1.008, 11.806], [9.675, 1.199, 14.146], [9.453, 1.032, 5.2], [9.602, 9.443, 12.833], [4.208, 8.184, 6.205], [9.647, 2.476, 5.995], [10.364, 5.736, 14.671], [9.546, 0.592, 12.642], [3.646, 9.436, 10.369], [7.15, 3.84, 9.4], [3.072, 6.487, 8.393], [7.533, 4.379, 7.896], [3.829, 5.255, 15.012], [8.498, 3.562, 5.581], [2.8, 2.696, 7.519], [1.922, 1.419, 9.672], [0.029, 3.131, 10.324], [5.038, 7.931, 11.823], [9.347, 2.106, 7.558], [7.524, 4.675, 6.31], [5.337, 5.772, 15.444], [7.769, 8.031, 7.638], [3.805, 3.91, 12.042], [6.704, 9.218, 7.668], [0.068, 6.739, 8.821], [10.365, 5.362, 11.766], [3.265, 4.152, 5.435], [8.193, 6.123, 5.925], [9.105, 8.671, 5.398], [0.402, 1.57, 10.247], [6.156, 2.733, 12.031], [9.679, 0.683, 9.6], [6.87, 1.595, 11.134], [9.963, 10.041, 5.711], [0.976, 9.902, 5.192], [5.645, 8.907, 6.483], [2.952, 1.328, 8.384], [5.816, 0.388, 10.95], [7.118, 1.943, 15.422], [9.752, 4.55, 10.536], [3.614, 7.942, 11.037], [0.148, 1.246, 15.432], [5.332, 4.076, 11.567], [9.747, 5.409, 9.173], [2.338, 2.895, 5.962], [4.324, 8.37, 18.686], [3.619, 6.777, 9.902], [8.146, 4.291, 10.605], [3.351, 7.867, 7.558], [0.69, 3.065, 5.83], [9.98, 10.101, 7.333], [4.397, 5.188, 6.073], [4.947, 10.185, 9.781], [5.905, 9.111, 9.065], [6.011, 5.287, 12.416], [5.934, 4.643, 5.87], [2.359, 10.478, 5.807], [3.961, 5.355, 7.641], [3.424, 9.337, 5.385], [2.252, 0.192, 7.439], [2.692, 1.472, 5.212], [4.458, 0.77, 8.647], [8.807, 7.499, 6.532], [10.143, 7.243, 7.395], [4.354, 6.725, 5.458], [0.03, 7.87, 9.935], [7.202, 2.193, 9.634], [5.664, 4.273, 9.964], [9.003, 0.622, 8.115], [7.481, 0.161, 7.685], [2.428, 7.78, 12.082], [3.887, 4.389, 23.146], [5.037, 2.638, 23.571], [8.139, 7.974, 19.465], [2.958, 0.024, 15.707], [0.061, 6.137, 18.15], [0.006, 9.571, 18.044], [10.286, 2.648, 23.575], [1.734, 9.653, 19.853], [4.07, 5.992, 19.592], [3.035, 0.355, 17.585], [2.594, 2.646, 23.522], [6.743, 8.077, 17.862], [5.357, 4.39, 21.757], [0.947, 4.09, 18.04], [6.262, 0.9, 18.106], [5.356, 7.891, 21.755], [10.283, 9.647, 23.57], [6.845, 9.753, 16.766], [7.841, 9.645, 23.52], [7.883, 7.895, 21.563], [5.358, 0.893, 21.752], [8.97, 4.774, 17.559], [2.592, 9.643, 23.518], [9.373, 7.851, 17.869], [1.562, 2.738, 19.983], [2.636, 0.898, 21.562], [1.295, 7.993, 17.948], [2.634, 7.897, 21.558], [9.381, 9.672, 19.769], [5.034, 9.642, 23.567], [5.031, 6.14, 23.57], [4.677, 2.629, 16.693], [2.404, 6.608, 15.834], [1.222, 9.648, 22.044], [2.507, 1.034, 19.387], [7.885, 4.394, 21.565], [10.282, 6.144, 23.571], [7.582, 7.662, 12.617], [7.84, 6.148, 23.521], [4.055, 1.707, 14.29], [6.475, 2.642, 22.045], [7.874, 0.731, 19.461], [1.225, 2.648, 22.047], [6.813, 9.603, 19.991], [6.64, 6.245, 19.68], [7.886, 0.897, 21.564], [8.528, -0.029, 17.596], [7.844, 2.645, 23.522], [2.677, 4.485, 19.324], [3.884, 7.891, 23.143], [9.135, 7.894, 23.148], [7.943, 4.439, 19.35], [6.471, 6.141, 22.046], [9.138, 4.394, 23.149], [2.59, 6.146, 23.514], [3.89, 0.891, 23.146], [1.383, 6.084, 19.909], [8.005, 3.723, 16.006], [6.473, 9.643, 22.045], [0.106, 7.897, 21.758], [9.178, 6.09, 19.709], [6.64, 2.624, 19.927], [6.732, 3.804, 17.798], [0.338, 6.341, 16.124], [9.138, 0.897, 23.15], [2.634, 7.757, 19.422], [0.108, 0.9, 21.759], [2.636, 4.392, 21.56], [1.22, 6.146, 22.042], [9.319, 4.552, 14.742], [2.491, 5.849, 17.643], [0.106, 4.396, 21.756], [9.814, 7.135, 13.989], [6.004, 6.949, 12.815], [1.653, 1.726, 15.041], [-0.019, 2.652, 18.167], [2.812, 3.555, 13.828], [9.875, 2.321, 16.468], [0.499, -0.206, 16.101], [7.856, 9.108, 15.188], [5.399, 1.704, 15.387], [1.403, 5.432, 14.201], [6.519, 4.727, 15.241], [5.634, 7.101, 14.536], [5.096, 6.209, 16.977], [5.338, 6.926, 18.563], [5.141, -0.068, 15.78], [3.962, 2.739, 19.16], [8.158, 1.054, 11.98], [2.775, 8.544, 15.52], [0.391, 7.449, 11.907], [5.533, 2.534, 18.284], [8.563, 8.392, 13.825], [0.674, 1.067, 18.431], [9.092, 2.63, 19.235]]}, "run_times": ["melt and quench of 2 cells with the learned potential PET-MAD, 64 runs (167 atoms): 2,322 to 6,673 s each on 4 vCPUs (AMD EPYC, Intel Xeon).", "r²SCAN relaxation, 127 runs (167 atoms): 107 to 737 s each on 16 vCPUs (AMD EPYC, Intel Xeon).", "HSE06 single point, 4 runs (167 atoms): 471 to 529 s each on 16 vCPUs (AMD EPYC)."]}